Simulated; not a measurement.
{"title": "A matched pair for the selective deposition of HfO₂: HfCl₄, with aniline as the inhibitor, on Cu(111) and on chlorinated HfO₂", "precursor": "HfCl₄ [hafnium tetrachloride]", "inhibitor": "aniline", "co-reactant": "H₂O [water]", "series": ["Selective deposition: HfCl₄ [hafnium tetrachloride], after aniline, on two surfaces. The first is bare Cu(111), and the second is each member in turn"], "method": "Plane-wave PAW DFT, on periodic slabs. Learned potentials quenched any glass and proposed the poses and paths, and r²SCAN+rVV10 refined the lowest, so it gives the structures, bond lengths and charges. The other functionals' energies are single points on those structures, with hybrids only where the slab has a gap. A lower pose or path may exist, and only a few sorts of first reaction were searched. On a layer those were up to three sorts at what is left of the surface, and one attack on the inhibitor.", "known_errors": "Such calculations failed our test of whether they predict a measured selectivity. A kinetic rule, which we fixed beforehand, turned their energies into a call of growth on one surface, on the other, or with no selectivity. It was right for 22 of 50 published cases (44%), where always saying “no selectivity” is right for 25. Of the 25 selective cases it got 6 and had 3 backwards, and it called 9 of the other 25 selective. Where all the functionals agreed it was right for 19 of 38. On 24 further cases it got 11, as does that same guess. This tests the slabs, the energies and that rule together, and says nothing of any one energy's accuracy. The simpler comparisons of rates that are given here weren't tested themselves, and neither they nor the methods' agreement should be read as a forecast of whether or where a film grows. Each surface is one small, ideal patch, which is taken to stay as it is. A rate is that of the most reactive site that was found, however scarce, so a face with few such sites can seem as reactive as one with many. Steps, grain boundaries, dirt, later reactions, the precursor's decomposition in the gas and the growth of nuclei are left out, so a ratio of first steps' rates isn't a film's selectivity. This method's transition states missed our check against measurements: r²SCAN+rVV10 put 18 of 19, mostly of small molecules on silicon and metals, lower against the gas than experiments do, and was off by 0.38 eV on average (76% of their mean size, or 3.7 decades in a rate at 250 °C), and rev-vdW-DF2 by 0.30 eV (59%). A second check judged r²SCAN+rVV10's mean errors by pass marks that we fixed beforehand. Its measurements are mostly of small molecules, and its desorptions mostly of weakly bound ones, near 200 K. The 55 free-energy barriers to desorption from metals were 22% off, mostly too high, which passes, but is no better than guessing one value for all (rev-vdW-DF2 was 30% off, mostly too low, and misses). Without Au and Ag r²SCAN+rVV10's error is 32%, which would miss. The 31 on bare oxides and graphite were 18% off, which passes (rev-vdW-DF2 was 29% off, and misses). The 20 prefactors of desorption were 1.5 decades off, mostly too high, which only just passes, but is no better than guessing one value for all. The 16 free-energy barriers to a first reaction on metals were 26% off, mostly too low, which misses (rev-vdW-DF2 was 26% off, mostly too low, and misses). The 14 free-energy barriers to a layer's decomposition on metals were 51% off, mostly too high, which misses, and is no better than guessing one value for all (rev-vdW-DF2 was 50% off, and misses). The worst was four times too high, in a perfect layer that left its fragments no free site, and 3 more layers gave no value. The 10 chances that a precursor reacts at a collision were 4.2 decades off, too high in 8, which misses, and is no better than guessing one value for all (rev-vdW-DF2 was 4.0 decades off, too high in 8, and misses). About half of those references are our estimates from the dose that saturates a face, whereas the calculation is for its best site. The 12 chances that H₂ or CH₄ reacts at a collision with a metal were 1.6 decades off, too high in 12, which passes (rev-vdW-DF2 was 1.0 decades off, too high in 10, and passes). The 43 full layers' densities were 27% off, which misses. On metals the outcome was right for 42 of 43 molecules that react on heating, and 18 of 27 that leave whole, which misses. Another 5 of its slowest cases hadn't ended. No rate was checked for a precursor of Mo, Ru or Hf, on a native oxide, or for any precursor on a layer.", "definitions": "Energies are electronic ones, in eV, with no zero-point term. A binding energy, a top and a reaction energy count from the surface and the molecule apart, and are negative where they lie lower. A reaction's top is its highest saddle, or what stands in for one, and its products may lie higher still. Its barrier is that top above the whole molecule's bound state, as it's given. No barrier was searched between that state and the gas or a path's start, so the desorption barrier is taken as the binding's size. A reaction's values are those of the site where its path was followed, and its product may lie lower at another. A table of the fastest reaction's rates takes each method's own fastest at each temperature. But on a layer each reaction's way in from the gas was followed too, and gives the top where it's the harder step. A layer's loss counts from the intact layer, with any co-reactant apart. It's that of one of the better-held molecules, so a weaker one may go sooner, and the last ones later. A method that has no value for it is given r²SCAN+rVV10's in the fates. Those and the uptakes are a freshly dosed layer's, before any co-reactant. A star marks what is bound to the surface, and ·H a molecule or ligand that has taken up a hydrogen.", "rates": {"about": "Rates are by transition-state theory, from each named method's energies on r²SCAN+rVV10's structures, with a value for each temperature. The spread is the range of the methods' logarithms. rev-vdW-DF2 and optB88-vdW are close kin, so their agreement shows little. Gases are ideal, with their translation, rigid rotation, symmetry number and spin. Calculated vibrations are r²SCAN+rVV10's harmonic ones, of the whole molecule and of the surface's light atoms that it engages. A small imaginary one counts as real, and any under 50 cm⁻¹ is raised to that. Vibrations from the clean face are r²SCAN+rVV10's harmonic ones for the same sort of state without the inhibitor, so they leave out any entropy that crowding takes. Estimated vibrations come from a rule of ours, which turns a gas's rigid motions into soft vibrations and is fitted to calculated ones, so their prefactors are only typical ones. On 919 calculated states, most of them outside that fit, it misses the free energy's thermal part by 12% on average (about 13-fold in a rate at 280 °C), and by far more with bulky ligands, so it's shifted to match a like calculated state where there is one. Every site is taken to cover 0.2 nm², to match the calculated one, to ignore its neighbours and to trap each molecule that strikes it while it's empty. Desorption follows from that by detailed balance. “At once” marks a constant over kT/h, about 10¹³ s⁻¹, where this theory fails and no spread is given. A reaction's rate is how fast an unreacted site is converted for good, if that were its only reaction. A product can fall back until its by-product leaves, or until a further step uses it up, which is assumed to take a second. Only the time that a site spends unreacted is counted, so a rate can exceed that step's. A layer's group that leaves as a molecule counts as lost only once it's in the gas. An H atom that splits off an arriving molecule on a metal is assumed not to return. The rate includes the wait for a molecule, so it can't exceed the collisions, and methods that all reach that limit may still differ on the barrier. Tunnelling, other conformers and a weakly bound molecule's free gliding are left out, so the spread isn't the whole error. These are single steps on an ideal face, and not rates of growth.", "celsius": [150, 250, 350], "pressures_Pa": {"precursor": 10, "inhibitor": 100, "co-reactant": 100}}, "surfaces": {"Cu(111)": {"is": "bare Cu(111)", "work_function_eV": {"r²SCAN+rVV10": 4.93}}, "chlorinated HfO₂": {"is": "chlorinated monoclinic HfO₂(-111), with 2.3 terminal Cl and 6.9 bridging Cl per nm²", "note": "Its Cl are crowded, as close as about 3 Å, so taking one off also releases strain.", "slab's_band_edges_from_the_vacuum_eV": {"r²SCAN+rVV10": {"highest_filled": -7.85, "lowest_empty": -4.2}, "HSE06-D3(BJ)": {"highest_filled": -8.45, "lowest_empty": -3.81}}}}, "precursor_on_the_clean_surfaces": {"Cu(111)": {"cell": "0.88 nm², 64 atoms before the gas, 4×4 k-points and 510 eV", "whole_molecule": {"held_by": "4 bonds between its Hf and the face's Cu and 3 bonds between its Cl and the face's Cu", "shortest_distances_Å": {"its Hf to the face's Cu": 2.51, "its Cl to the face's Cu": 2.43}, "its_most_stretched_bond": "Hf–Cl, by 8%", "bader_charge_of_the_bound_molecule_e": -0.3, "binding_energy_eV": {"r²SCAN+rVV10": -1.24, "rev-vdW-DF2": -0.72, "optB88-vdW": -0.78, "spread": "0.52 eV (42%)"}, "vibrations": "calculated", "desorption": {"log10_prefactor_per_second_at_250_C": 16.5, "log10_rate_constant_per_second": {"r²SCAN+rVV10": [3.0, 5.6, 7.4], "rev-vdW-DF2": [9.2, 10.6, 11.6], "optB88-vdW": [8.5, 10.1, 11.1], "spread": [6.2, 5.0, 4.2]}}}, "fastest_reaction_by_r²SCAN+rVV10_at_250_C": {"equation": "HfCl₄ → HfCl₃* + Cl*", "doubts": ["Some of these results are doubtful; see the notes after them."], "sort": "scission of its Hf–Cl bond", "lengths_at_its_top_Å": {"Hf–Cl, parting": 2.95}, "bader_charge_of_the_gas's_atoms_at_its_end_e": -0.21, "reaction_energy_eV": {"r²SCAN+rVV10": -1.19, "rev-vdW-DF2": -0.71, "optB88-vdW": -0.77, "spread": "0.48 eV (40%)"}, "vibrations": "calculated", "log10_prefactor_per_second_at_250_C": 12.8, "notes_on_the_results": {"doubts": ["By r²SCAN+rVV10 at 250 °C its product mostly falls back, so its rate rests on the assumed further step, and would be higher if that is quicker, as when its parts move apart on the metal or one of them desorbs."]}}}, "chlorinated HfO₂": {"cell": "1.31 nm², 120 atoms before the gas, 1×1 k-points and 540 eV", "whole_molecule": {"held_by": "1 bond between its Hf and the face's Cl", "shortest_distances_Å": {"its Hf to the face's Cl": 2.82}, "bader_charge_of_the_bound_molecule_e": -0.03, "binding_energy_eV": {"r²SCAN+rVV10": -0.54, "rev-vdW-DF2": -0.44, "optB88-vdW": -0.61, "HSE06-D3(BJ)": -0.78, "ωB97M-V": -0.63, "spread": "0.34 eV (63%)"}, "vibrations": "calculated", "desorption": {"log10_prefactor_per_second_at_250_C": 16.3, "log10_rate_constant_per_second": {"r²SCAN+rVV10": [11.1, 12.1, 12.8], "rev-vdW-DF2": [12.3, "at once", "at once"], "optB88-vdW": [10.3, 11.5, 12.3], "HSE06-D3(BJ)": [8.4, 9.9, 10.9], "ωB97M-V": [10.1, 11.3, 12.1], "spread": [3.9, null, null]}}}, "reactions": "None was found, of the sorts that are searched."}}, "inhibitor_on_the_clean_surfaces": {"Cu(111)": {"cell": "0.88 nm², 64 atoms before the gas, 4×4 k-points and 510 eV", "whole_molecule": {"held_by": "1 bond between its N and the face's Cu", "shortest_distances_Å": {"its N to the face's Cu": 2.21}, "bader_charge_of_the_bound_molecule_e": 0.06, "binding_energy_eV": {"r²SCAN+rVV10": -1.18, "rev-vdW-DF2": -0.86, "optB88-vdW": -0.96, "spread": "0.32 eV (27%)"}, "vibrations": "calculated", "desorption": {"log10_prefactor_per_second_at_250_C": 17.2, "log10_rate_constant_per_second": {"r²SCAN+rVV10": [4.3, 6.8, 8.4], "rev-vdW-DF2": [8.1, 9.8, 11.0], "optB88-vdW": [6.9, 8.9, 10.2], "spread": [3.8, 3.0, 2.6]}}}, "fastest_reaction_by_r²SCAN+rVV10_at_250_C": {"equation": "aniline → NHPh* + H*, by N–H scission", "doubts": ["Some of these results are doubtful; see the notes after them."], "sort": "scission of its N–H bond", "lengths_at_its_top_Å": {"N–H, parting": 1.62}, "bader_charge_of_the_gas's_atoms_at_its_end_e": -0.78, "reaction_energy_eV": {"r²SCAN+rVV10": -0.78, "rev-vdW-DF2": -0.26, "optB88-vdW": -0.29, "spread": "0.52 eV (67%)"}, "vibrations": "calculated", "log10_prefactor_per_second_at_250_C": 12.5, "notes_on_the_results": {"doubts": ["By r²SCAN+rVV10 at 250 °C its H could return within a second, so its rate holds only if that H is carried off.", "Its reaction energy is that of a lower form of the product, to which no way was calculated."]}}, "other_reactions": [{"equation": "aniline → C₆H₆N* + H*, by C–H scission", "r²SCAN+rVV10": {"reaction_energy_eV": -0.48}}]}, "chlorinated HfO₂": {"cell": "1.31 nm², 120 atoms before the gas, 1×1 k-points and 540 eV", "whole_molecule": {"held_by": "no bond or hydrogen bond, going by distances", "shortest_distances_Å": {"its N to the face's Hf": 3.46}, "bader_charge_of_the_bound_molecule_e": 0.07, "binding_energy_eV": {"r²SCAN+rVV10": -0.66, "rev-vdW-DF2": -0.6, "optB88-vdW": -0.76, "HSE06-D3(BJ)": -0.76, "ωB97M-V": -0.73, "spread": "0.16 eV (24%)"}, "vibrations": "calculated", "desorption": {"log10_prefactor_per_second_at_250_C": 17.1, "log10_rate_constant_per_second": {"r²SCAN+rVV10": [10.6, 11.9, 12.7], "rev-vdW-DF2": [11.4, 12.5, "at once"], "optB88-vdW": [9.5, 11.0, 11.9], "HSE06-D3(BJ)": [9.5, 11.0, 12.0], "ωB97M-V": [9.8, 11.2, 12.1], "spread": [1.9, 1.5, null]}}}, "fastest_reaction_by_r²SCAN+rVV10_at_250_C": {"equation": "Cl* + aniline → NHPh* + HCl", "doubts": ["Some of these results are doubtful; see the notes after them."], "sort": "condensation of its N–H with the face's Cl", "lengths_at_its_top_Å": {"H–N, parting": 1.07, "H–Cl, forming": 1.83, "N–Hf, forming": 2.38}, "reaction_energy_with_the_by_product_in_the_gas_eV": {"r²SCAN+rVV10": 0.86, "rev-vdW-DF2": 0.81, "optB88-vdW": 0.7, "HSE06-D3(BJ)": 0.78, "ωB97M-V": 0.79, "spread": "0.16 eV (19%)"}, "desorption_barrier_of_the_by_product_eV": {"r²SCAN+rVV10": 0.24, "rev-vdW-DF2": 0.2, "optB88-vdW": 0.26, "HSE06-D3(BJ)": 0.27, "ωB97M-V": 0.24, "spread": "0.07 eV (29%)"}, "vibrations": "calculated", "log10_prefactor_per_second_at_250_C": 11.3, "notes_on_the_results": {"doubts": ["Its saddle is very loose, or another motion's.", "A path with a saddle 0.12 eV lower was passed over, for its poorer product or its other stages."]}}}}, "inhibitor_layers": {"Cu(111)": {"form": "a layer of C₆H₆N from aniline, held by N–Cu bonds (aniline → C₆H₆N* + ½ H₂)", "height_Å": 6.4, "bonds_to_the_face": {"N–Cu": {"for_each_molecule": 2.0, "mean_Å": 2.04}}, "share_of_the_face_hidden_from_above": 1.0, "widest_opening_from_above_Å": 0.1, "widest_opening_with_one_missing_Å": 1.8, "energy_of_adding_the_first_eV": {"r²SCAN+rVV10": -0.46, "rev-vdW-DF2": -0.1, "optB88-vdW": -0.18, "spread": "0.36 eV (78%)"}, "loss_by_H₂O": {"equation": "C₆H₆N* + H₂O → aniline + OH*", "doubts": ["Some of these results are doubtful; see the notes after them."], "reaction_energy_with_the_by_product_in_the_gas_eV": {"r²SCAN+rVV10": 0.24, "rev-vdW-DF2": 0.18, "optB88-vdW": 0.34, "spread": "0.16 eV (67%)"}, "the_same_with_the_product_settled_to_a_lower_form_which_the_rates_do_not_use_eV": {"r²SCAN+rVV10": 0.1, "rev-vdW-DF2": 0.03, "optB88-vdW": 0.17, "spread": "0.14 eV (140%)"}, "vibrations": "calculated", "log10_rate_per_molecule_per_second": {"r²SCAN+rVV10": [0.7, 0.9, 1.0], "rev-vdW-DF2": [-0.9, -0.4, 0.0], "optB88-vdW": [-0.5, 0.0, 0.3], "spread": [1.6, 1.3, 1.0]}, "notes_on_the_results": {"doubts": ["The layer is crowded, in that its weakest molecule gains 0.6 eV less than a lone one in r²SCAN+rVV10. Any one molecule's loss can relieve that, so a fast loss may only thin the layer."]}}, "notes_on_the_results": {"doubts": ["At 200 °C, with the inhibitor at 100 Pa and what it gives off at 0.1 Pa, this layer's free energy is about 1.2 eV a cell above that of the clean face, by r²SCAN+rVV10 and a lone molecule's thermal terms. So it would fill only with more of the inhibitor, or less of that gas."]}}, "chlorinated HfO₂": {"no_layer": "No layer was built, since by r²SCAN+rVV10 the whole molecule leaves within a second even at 100 °C, and no reaction that was found would leave a lasting product within an hour at 1 kPa and up to 400 °C."}}, "precursor_on_a_layer_with_one_molecule_missing": {"Cu(111)": {"note": "These take the layer as given, though r²SCAN+rVV10 doesn't show it to stay at 350 °C.", "cell": "1.48 nm², with 199 atoms in the slab and its layer, 2×2 k-points and a cutoff of 510 eV", "not_searched": ["The products of scission of its Hf–Cl bond didn't keep their bonds as DFT relaxed them."], "whole_molecule": {"held_by": "no bond or hydrogen bond, going by distances", "shortest_distances_Å": {"its Hf to an inhibitor's H": 3.23}, "height_of_its_Hf_above_the_undisturbed_layer's_highest_heavy_atom_Å": 3.1, "bader_charge_of_the_bound_molecule_e": -0.01, "binding_energy_eV": {"r²SCAN+rVV10": -0.38, "rev-vdW-DF2": -0.32, "optB88-vdW": -0.5, "spread": "0.18 eV (47%)"}, "vibrations": "estimated", "desorption": {"log10_rate_constant_per_second": {"r²SCAN+rVV10": ["at once", "at once", "at once"], "rev-vdW-DF2": ["at once", "at once", "at once"], "optB88-vdW": [11.8, 12.8, "at once"]}}}}}, "run_times": {"about": "Measured hours of all the calculations that this pair draws on, most of which other records share. A card is a GPU.", "programs": ["dft", "dft", "PET-MAD-S 1.6.0", "dft-python", "simple-dftd3 1.7"], "r²SCAN+rVV10": {"core_hours": 863.07}, "rev-vdW-DF2": {"core_hours": 159.96}, "optB88-vdW": {"core_hours": 162.36}, "HSE06-D3(BJ)": {"core_hours": 31.44}, "ωB97M-V": {"core_hours": 261.62}, "searches, and other runs": {"core_hours": 611.56, "card_hours": 0.13}}}